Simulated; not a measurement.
{"formula": "LiCeAc2S5", "space_group": "Cmc2_1", "property": "magnetic ground state among collinear orders", "method": {"name": "r²SCAN", "program": "dft", "known_error": "On compounds of Ce, Yb and the actinides in our tests, it told rightly whether a magnet has a net moment or is an antiferromagnet in 29 of 41, and gave moments to 30 of 43 that have no magnetic order."}, "notes": ["The moments are spins alone, and a site's is that within a sphere whose radius is about 0.4 of its atom's shortest bond.", "The values with spin–orbit coupling rest on a further run, with no atom moved and the spins started along c. All the others leave it out. A small change in Ce's spin doesn't show that the coupling matters little.", "r²SCAN leaves the 4f electron of trivalent Ce at the Fermi level, which can make an insulator a metal. A partly filled 4f shell has several states in r²SCAN, and a calculation can end in one that is up to 0.1 eV per atom above the lowest.", "Beside the open 4f shell of trivalent Ce, Eu or Yb, the gap in r²SCAN usually opens at the 4f levels, and was 4 to 8 times too narrow in our tests on five oxides.", "The moment on Ce is the spin alone, without the orbital moment, which opposes the spin and is usually larger."], "caution": "Some of these results are doubtful; see the notes after them.", "values": {"magnetic_order": "antiferromagnetic", "kind_of_order_is_decided_in_this_method": false, "net_moment_μB_per_formula_unit": 0.0, "site_moments_μB": {"Ce": [0.98, -0.98]}, "with_spin_orbit": {"sizes_of_spin_moments_μB": {"Ce": 0.96}}, "without_it_on_the_same_k_points": {"sizes_of_spin_moments_μB": {"Ce": 0.97}}, "list_of_orders": [{"order": "the ground state's order (spins opposed in all of the Ce–Ce pairs at 4.18 Å, half at 6.81 Å and half at 8.82 Å)", "energy_meV_per_magnetic_atom": -148}, {"order": "spins opposed in none of the Ce–Ce pairs at 4.18 Å, half at 6.81 Å and none at 8.82 Å", "energy_meV_per_magnetic_atom": -147}, {"order": "spins opposed in none of the Ce–Ce pairs at 4.18 Å, none at 6.81 Å and all at 8.82 Å", "energy_meV_per_magnetic_atom": -75}, {"order": "spins opposed in none of the Ce–Ce pairs at 4.18 Å, half at 6.81 Å and all at 8.82 Å", "energy_meV_per_magnetic_atom": -74}, {"order": "parallel spins", "energy_meV_per_magnetic_atom": 0}]}, "structure": {"cell": {"a": 4.206, "b": 17.185, "c": 12.374}, "sites": [["Li", "4a", 0, 0.0121, 0], ["Ce", "4a", 0, 0.3046, 0.4817], ["Ac", "4a", 0, 0.3787, 0.1814], ["Ac", "4a", 0, 0.3885, 0.7977], ["S", "4a", 0, 0.0027, 0.1965], ["S", "4a", 0, 0.138, 0.4825], ["S", "4a", 0, 0.1956, 0.138], ["S", "4a", 0, 0.2075, 0.8242], ["S", "4a", 0, 0.4578, 0.4198]], "relaxed_in": "r²SCAN", "starting_structure": "a calculated one from the Alexandria database"}, "ground_state": {"method": "r²SCAN", "program": "dft", "energy_above_hull_meV_per_atom": 27}, "notes_on_the_results": {"notes": ["By their coarse meshes of k-points, the list's energies can be several meV off.", "The magnetic order is undecided, since the states that were compared may fill their orbitals differently. The values are for the one that ends lowest. Spins are opposed in all of the Ce–Ce pairs at 4.21 Å. The spins form (110) layers 1.6 to 2.5 Å apart, two up and two down.", "This is the lowest state found from eight collinear starts. The list's distances and energies, per Ce, are from rougher runs with fewer k-points, on the structure relaxed from parallel spins. With the two compared states relaxed and with the full k-points, this state lies 156 meV per Ce below parallel spins. The list leaves out further states, from −0.9 up.", "In our runs on such 4f spins, the parallel order and the best opposed one mostly lie within a few meV, so a difference this large probably comes from another filling of the 4f orbitals. So the order is in doubt.", "The ground state's band edges weren't searched for again with spin–orbit coupling, so its gap with that may be too wide."]}}